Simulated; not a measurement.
{"formula": "ZnMn(CO3)2", "space_group": "R-3", "property": "refractive index and optical absorption", "method": {"name": "r²SCAN+U by independent particles, moved to HSE06's gap, without excitons, local fields, phonons or spin–orbit coupling", "program": "dft", "known_error": "We have no test on magnets, and in our tests on 54 other crystals with direct gaps over 1.2 eV, it missed the refractive index measured below the gap by 3% on average."}, "notes": ["In a magnet one shift for all transitions is crude, and those within an ion's own shell, which colour many such crystals, are missing.", "The onsets share the error of HSE06's gap. We have no test on such salts of divalent manganese, and in our tests on ten ionic halides without moments, to which it gave 4 to 6 eV, HSE06 was 1.1 to 2.6 eV narrower than the measured band gap.", "The remaining notes are on the crystal's structure and ground state.", "In our tests on oxides of divalent Mn or Ni, the gap in r²SCAN with a U was mostly too narrow, by up to 1.8 eV.", "r²SCAN+U can choose the wrong magnetic order, or give one to a crystal that really has none."], "caution": "Some of these results are doubtful; see the notes after them.", "structure": {"cell": {"a": 4.715, "c": 15.313}, "sites": [["Zn", "3a", 0, 0, 0], ["Mn", "3b", 0, 0, 0.5], ["C", "6c", 0, 0, 0.2531], ["O", "18f", 0.009, 0.2771, 0.7475]], "relaxed_in": "r²SCAN+U (U = 1.7 eV on Mn)", "starting_structure": "a calculated one from the Alexandria database"}, "values": {"refractive_index_at_long_wavelengths": 1.76, "electronic_permittivity": 3.08, "refractive_index_at_589_nm": 1.78, "refractive_index_at_589_nm_by_polarisation": {"across c": 1.85, "along c": 1.63}, "birefringence_at_long_wavelengths": 0.205, "birefringence_at_589_nm": 0.216, "abbe_number": 53, "onset_of_direct_absorption_at_1_per_μm_eV": 5.51, "onset_above_band_gap_eV": 0.35, "onset_of_direct_absorption_at_10_per_μm_eV": 6.1, "direct_absorption_at_589_nm_per_μm": 0, "efficiency_of_an_ideal_solar_cell_0.5_μm_thick_by_direct_absorption_percent": 0.0}, "ground_state": {"method": "r²SCAN+U", "program": "dft", "energy_above_hull_meV_per_atom": 1, "magnetic_order": "antiferromagnetic"}, "notes_on_the_results": {"notes": ["Every transition is moved up by 1.20 eV, which makes the least direct gap 5.22 eV, as in HSE06. The band gap in HSE06 is 5.16 eV, and without phonons nothing is absorbed between the two.", "The transition across r²SCAN+U's least direct gap is weak: its Kane energy 2|p|²/m is 0.06 eV, as a mean over polarisations (0.09 across c and 0.00 along c). The first transition at that point whose mean Kane energy is 1 eV or more lies 2.44 eV higher.", "Some polarisation reaches 1 per μm at 5.42 eV, and at 5.88 eV all of them do, a spread of 0.47 eV. By axis, it is first reached at 5.48 eV across c and 5.88 eV along c.", "Up to 12 eV, the mean ε₂, smoothed, has peaks of 0.75 at 6.2 eV and 3.3 at 9.3 eV.", "The order of its spins splits polarisations that the given structure makes alike, so the spread of the onsets is unsure, and the birefringence may owe something to that order."]}, "run_times": {"this_property": ["HSE06 single point with band energies (20 atoms, 30 k-points, bands at 7 k-points, spin-polarised): 34 s on 16 vCPUs (AMD EPYC).", "r²SCAN+U single point with independent-particle optics, 2 runs (20 atoms, 256 k-points, spin-polarised): 47 s (1 k-point for the optics, 41 empty bands) and 64 min (59 empty bands) on 16 vCPUs (AMD EPYC).", "Together these used 17 vCPU-hours."]}}